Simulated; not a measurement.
{"formula": "Ge", "space_group": "Fd-3m", "property": "a dopant's or impurity's charge states, levels and formation energy", "of": {"defect": "interstitial Si"}, "series": ["Guests between the atoms in Ge (Fd-3m)", "Si between the atoms in different crystals"], "results": {"r²SCAN": {"method": {"name": "r²SCAN supercell at one k-point, searched from several starting structures in PBEsol, with more supplied afterwards, corrected for its size, and set against HSE06's band edges, with the energies of the states that are stable or nearly so from a larger supercell of 128 atoms at four k-points", "program": "VASP 6.6.1 for the supercells and the alignment of the band edges, and our DFT code for the host's permittivities, gap in HSE06 and competing phases, with our own scripts for the search, the relaxations and the size correction", "known_error": "As it's run here, against 10 measured levels of interstitials (all in Si or Ge), this method was 0.08 eV off on average, or 7% of the gap (18% at worst), where guessing mid-gap is 27% off. Any that it didn't find in the gap (2) count as at its edge. That passed our mark. For impurities of all sorts it missed our pass mark in Ge, since it lacked over a fifth of the levels and it often mistook the change from one guest to another: 29 levels were 24% of the gap off on average, and mostly too high. The tests of the method as it's run here weren't blind: the calculation, and our rules for which values count, were refined after results on those cases had been seen, though nothing was fitted to them. Formation energies were checked only for 8 interstitial 3d metals in Si, and were 0.43 eV (16%) from measured ones on average, and mostly too low.", "formation_energies": "They are VASP's, all lowered by 0.06 eV, which is our DFT code's difference from it on single points at a charge of 0, each with its own elements. That is because VASP's PAW files here are lighter."}, "values": {"host_band_gap_in_HSE06_eV": 0.76, "stable_charges": [2, 0], "transition_levels": [{"charges": "+2/0", "above_valence_band_eV": 0.32, "below_conduction_band_eV": 0.44}], "formation_energy_with_fermi_level_at_valence_band_top_eV": {"+2": 3.27, "+1": 3.95, "0": 3.91, "-1": 4.99}, "formation_energy_with_fermi_level_in_mid_gap_eV": 3.91, "growth_for_these_energies": {"favours_the_defect": "most", "chemical_potentials_from_elements_at_0_K_eV": {"Si": 0.0}, "in_equilibrium_with": ["elemental Si"]}}, "bader_charges": {"method": "Bader's partition of r²SCAN's density in our DFT code, on VASP's structures and spins, in units of e. They are usually much smaller than formal charges.", "by_the_cell's_charge": {"+2": {"guest": 0.2, "nearest_neighbours": [{"element": "Ge", "count": 5, "mean_charge": 0.03, "in_the_perfect_crystal": 0.0}]}, "0": {"guest": 0.33, "nearest_neighbours": [{"element": "Ge", "count": 5, "mean_charge": -0.08, "in_the_perfect_crystal": 0.0}]}}}, "second_code": {"method": "Our DFT code repeated the stable states in r²SCAN as single points on VASP's structures and spins, with its own PAW files and its own energies of the elements. It then searched each for a lower electronic state, with the spin free and the atoms held. The structures, the band edges, any change in a larger supercell and any hydrogen-like estimate are taken from the first calculation, so those aren't checked.", "levels_above_valence_band": {"(+2/0)": {"VASP_eV": 0.32, "dft_eV": 0.32, "difference_as_percent_of_the_gap": -0.4}}, "formation_energy_from_the_elements_in_mid_gap": {"VASP_eV": 3.96, "dft_eV": 3.91, "difference_as_percent": -1.4}, "search_by_charge": {"+2": "It found no state more than 0.05 eV lower.", "0": "It found no state more than 0.05 eV lower."}}}, "HSE06": {"method": {"name": "HSE06 supercell at one k-point, with the atoms relaxed from where r²SCAN left them after a search in PBEsol, and from the structures that were supplied afterwards, and corrected for its size, with r²SCAN's changes of energy in a larger supercell of 128 atoms at four k-points", "program": "Our DFT code, after the semilocal runs in VASP 6.6.1, with our own scripts for the search, the relaxations and the size correction", "known_error": "As it's run here, against 9 measured levels of interstitials (all in Si or Ge), this method was 0.13 eV off on average, or 12% of the gap (28% at worst), where guessing mid-gap is 26% off. Any that it didn't find in the gap (2) count as at its edge. That missed our pass mark, since it lacked over a fifth of the levels. It gave no value for 1 more. For impurities of all sorts it missed our pass mark in Ge, since it lacked over a fifth of the levels and it often mistook the change from one guest to another: 30 levels were 24% of the gap off on average, and mostly too high. The tests of the method as it's run here weren't blind: the calculation, and our rules for which values count, were refined after results on those cases had been seen, though nothing was fitted to them."}, "values": {"host_band_gap_eV": 0.76, "stable_charges": [2, 0], "transition_levels": [{"charges": "+2/0", "above_valence_band_eV": 0.34, "below_conduction_band_eV": 0.42}]}}, "DD-RSH-CAM": {"method": {"name": "DD-RSH-CAM supercell at one k-point, with the atoms relaxed from where r²SCAN left them after a search in PBEsol, and from the structures that were supplied afterwards, and corrected for its size, with r²SCAN's changes of energy in a larger supercell of 128 atoms at four k-points", "program": "Our DFT code, after the semilocal runs in VASP 6.6.1, with our own scripts for the search, the relaxations and the size correction", "known_error": "As it's run here, against 9 measured levels of interstitials (all in Si or Ge), this method was 0.23 eV off on average, or 20% of the gap (54% at worst), and mostly too high, where guessing mid-gap is 26% off. Any that it didn't find in the gap (2) count as at its edge. That missed our pass mark, since it lacked over a fifth of the levels. It gave no value for 1 more. For impurities of all sorts it missed our pass mark in Ge, since it lacked over a fifth of the levels and it often mistook the change from one guest to another: 30 levels were 23% of the gap off on average, and mostly too high. The tests of the method as it's run here weren't blind: the calculation, and our rules for which values count, were refined after results on those cases had been seen, though nothing was fitted to them."}, "values": {"host_band_gap_eV": 0.71, "stable_charges": [2, 0], "transition_levels": [{"charges": "+2/0", "above_valence_band_eV": 0.28, "below_conduction_band_eV": 0.44}]}}}, "formation_energy_from_the_elements_in_mid_gap": {"about": "The guest comes from its element at 0 K, and any atom that it replaces returns to its own, so no compound limits their chemical potentials. The Fermi level is in the middle of HSE06's gap, and each method has its own lowest charge there. The elements have r²SCAN's structures and magnetic orders in each method, but for weak moments and moves worth under 0.05 eV, and any change that r²SCAN found in a larger supercell is added in each. Unless it's noted otherwise, the r²SCAN and rev-vdW-DF2 values are VASP's, shifted by our DFT code's difference from it on single points in r²SCAN. The HSE06 value comes from the same code and supercells as its levels, with no dispersion forces. The rev-vdW-DF2 value comes from single points in VASP on r²SCAN's structures and spins, at each charge within 0.5 eV of the lowest in r²SCAN. HSE06's and rev-vdW-DF2's formation energies haven't been checked against measurements.", "r²SCAN": {"program": "VASP, shifted towards our DFT code", "charge": 0, "energy_eV": 3.91}, "HSE06": {"program": "our DFT code", "charge": 0, "energy_eV": 3.87, "by_charge_with_fermi_level_at_valence_band_top_eV": {"+2": 3.19, "0": 3.87}}, "rev-vdW-DF2": {"program": "VASP, shifted towards our DFT code", "charge": 0, "energy_eV": 3.3}, "agreement": {"on_the_sign": "they agree", "spread_eV": 0.61, "spread_as_percent_of_the_mean_size": 17}}, "explaining_quantities": {"about": "These are for the first supercell, and the charges that came out stable, except those whose energy is only an estimate. Each functional relaxes from the last one's structure, and stops once it's predicted to gain under 8 meV more (16 in r²SCAN, after its first step), so distances may be a few hundredths of an Å off its own minimum, or still the last one's. One k-point can split bonds that should be equal, by as much as 6% for a soft centre in a narrow gap, and so a splitting of that size doesn't show a real distortion. A guest's move off its site may be false too. Orbitals are Kohn–Sham ones at the supercell's one k-point, which misses the band edges, and count from that functional's own valence-band top with no correction for the cell's charge, so they aren't transition levels. The nearest atoms needn't all be bonded.", "host_band_edges_on_r²SCAN's_structure_with_the_mean_potentials_aligned": {"r²SCAN": {"valence_band_top_eV": 0.0, "conduction_band_bottom_eV": 0.39}, "HSE06": {"valence_band_top_eV": -0.14, "conduction_band_bottom_eV": 0.62}}, "host_static_permittivity_in_r²SCAN_principal_values": [17.6, 17.6, 17.6], "r²SCAN": {"moments_and_shares": "within VASP's atomic spheres", "by_charge": {"+2": {"no_atom_moved_in_this_functional": true, "nearest_atoms_Å": {"Ge": [2.4, 2.48, 2.48, 2.5, 2.57]}, "largest_move_of_a_host_atom_Å": 2.49, "the_cell's_moment_μB": 0, "highest_filled_orbital": {"eV": -0.28, "percent_on_the_guest": 1}, "lowest_empty_orbital": {"eV": 0.59, "percent_on_the_guest": 1}}, "0": {"no_atom_moved_in_this_functional": true, "nearest_atoms_Å": {"Ge": [2.36, 2.42, 2.43, 2.43, 2.87]}, "largest_move_of_a_host_atom_Å": 2.84, "the_cell's_moment_μB": 0, "highest_filled_orbital": {"eV": -0.21, "percent_on_the_guest": 1}, "lowest_empty_orbital": {"eV": 0.86, "percent_on_the_guest": 1}}}}, "HSE06": {"moments_and_shares": "Hirshfeld's and Voronoi's, in our DFT code", "by_charge": {"+2": {"no_atom_moved_in_this_functional": true, "nearest_atoms_Å": {"Ge": [2.4, 2.48, 2.48, 2.5, 2.57]}, "largest_move_of_a_host_atom_Å": 2.49, "the_cell's_moment_μB": 0, "highest_filled_orbital": {"eV": -0.36, "percent_on_the_guest": 1}, "lowest_empty_orbital": {"eV": 0.94, "percent_on_the_guest": 5}}, "0": {"nearest_atoms_Å": {"Ge": [2.36, 2.42, 2.42, 2.43, 2.87]}, "largest_move_of_a_host_atom_Å": 2.83, "the_cell's_moment_μB": 0, "highest_filled_orbital": {"eV": -0.24, "percent_on_the_guest": 2}, "lowest_empty_orbital": {"eV": 1.2, "percent_on_the_guest": 2}}}}, "DD-RSH-CAM": {"moments_and_shares": "Hirshfeld's and Voronoi's, in our DFT code", "by_charge": {"+2": {"nearest_atoms_Å": {"Ge": [2.4, 2.48, 2.48, 2.49, 2.58]}, "largest_move_of_a_host_atom_Å": 2.49, "the_cell's_moment_μB": 0, "highest_filled_orbital": {"eV": -0.34, "percent_on_the_guest": 1}, "lowest_empty_orbital": {"eV": 0.84, "percent_on_the_guest": 4}}, "0": {"nearest_atoms_Å": {"Ge": [2.36, 2.42, 2.42, 2.43, 2.86]}, "largest_move_of_a_host_atom_Å": 2.83, "the_cell's_moment_μB": 0, "highest_filled_orbital": {"eV": -0.23, "percent_on_the_guest": 2}, "lowest_empty_orbital": {"eV": 1.07, "percent_on_the_guest": 2}}}}}, "structure": {"host": {"relaxed_in": "r²SCAN", "relaxed_by": "our DFT code", "origin_choice": 2, "cell": {"a": 5.676}, "sites": [["Ge", "8a", 0.125, 0.125, 0.125]], "starting_structure": "a measured one from the Crystallography Open Database"}, "defect_in_r²SCAN": {"supercell_vectors_Å": [[8.515, -8.515, 0.0], [8.515, 0.0, 8.515], [0.0, -8.515, 8.515]], "the_16_nearest_atoms_from_the_guest_by_charge_Å": {"+2": [["Ge", -1.36, -1.36, -1.43], ["Ge", -1.43, 1.45, 1.42], ["Ge", 1.45, -1.43, 1.42], ["Ge", 1.44, 1.44, -1.45], ["Ge", 1.49, 1.49, 1.47], ["Ge", -2.77, -2.77, 0.03], ["Ge", -2.77, 0.08, -2.81], ["Ge", 0.08, -2.77, -2.81], ["Ge", -2.81, 0.03, 2.88], ["Ge", 0.03, -2.81, 2.88], ["Ge", 2.9, -2.81, 0.0], ["Ge", -2.81, 2.9, 0.0], ["Ge", 0.03, 2.9, -2.82], ["Ge", 2.91, 0.02, -2.82], ["Ge", -0.03, 2.96, 2.93], ["Ge", 2.96, -0.03, 2.93]], "0": [["Ge", -1.37, 1.38, -1.35], ["Ge", 1.4, -1.43, -1.37], ["Ge", 1.34, 1.45, 1.42], ["Ge", -1.4, -1.43, 1.39], ["Ge", 1.95, -0.84, 1.93], ["Ge", -2.78, 0.04, -2.77], ["Ge", -2.8, 2.79, 0.02], ["Ge", 0.02, 2.8, -2.81], ["Ge", 2.84, 2.79, 0.02], ["Ge", -2.83, -0.05, 2.83], ["Ge", 2.84, -0.05, -2.83], ["Ge", 0.02, -2.86, -2.83], ["Ge", 0.0, 2.82, 2.88], ["Ge", -0.02, -2.91, 2.79], ["Ge", -2.82, -2.89, 0.01], ["Ge", 2.83, -2.94, -0.07]]}}}, "notes": {"on all the methods": ["Charges from +4 to −2 were calculated, in a supercell of 54 atoms whose images lie 12.0 Å apart. There, at one mean-value k-point, away from Γ, VASP relaxed 83 defect structures with PBEsol, and then, with r²SCAN, the best at each charge that the defect held. A relaxation stops, often at its first step in the second functional, once it is predicted to gain under 4 meV more in the first or 8 meV in the second (16 after its first step), and that gain is counted. One that runs out of steps may have up to 50 meV left. The size correction (after Kumagai and Oba) uses a static permittivity of 17.6. Across a direct gap of only 0.35 eV that permittivity may be too large, and so the correction too small. Of the structures in PBEsol, 48 began from random places, at charges of +2, +1, 0 and −1, and two of these came to no usable end. Where PBEsol left other forms near the best there, the lowest few were relaxed in r²SCAN too. Last, six in PBEsol began from the best structure of a nearby charge. That stage, with its finds carried to nearby charges, lowered the first supercell's own state by 0.07 eV at +1. After all that, two more structures were supplied, since other runs of ours suggested a lower state or a further stable charge. At 0 there was one that we had reached by relaxations, at this charge or others, from a structure that a separate search of ours by DFT had found for the same defect in another supercell. At +2 there was one that we had reached by relaxations, at this charge or others, from a structure that our searches by DFT had found for another guest in this crystal. Each was relaxed in r²SCAN in the first supercell and, if it was sound there, in the larger one, which decides. That lowered r²SCAN's own state by 0.26 eV at +2 and 0.24 eV at 0. Each form that we had reached so was also tried in PBEsol at any nearby charge where it seemed promising, and only the best were supplied.", "But for what was supplied, only its likeliest places and some random ones were calculated, so a lower one may have been missed.", "A guest that takes a host atom's site, and leaves that atom between the others, can count as this defect too, but the search often misses such forms. The values aren't compared with those of the two as separate defects, which may cost less.", "At a charge of +2 and 0 it has in effect taken one Ge's site in the first supercell, so the atom without a site is the host's.", "Only the nearest neighbours are listed, so longer bonds may be left out.", "Every value leaves out spin–orbit coupling, which in r²SCAN narrows the host's gap by 0.09 eV (26%).", "The host was relaxed with its symmetry kept. On a coarser k-mesh that both codes took, VASP's gap with the supercell's PAW files differs from our DFT code's in HSE06 by −0.033 eV (−4.3%), and in DD-RSH-CAM by −0.028 eV (−4.0%).", "DD-RSH-CAM's share of exact exchange comes from the electronic permittivity in r²SCAN, and wasn't made self-consistent. Fitted to the screening in the random-phase approximation on r²SCAN's bands, its inverse range is 1.20 Å⁻¹.", "On r²SCAN's lattice Ge's conduction-band bottom lies at Γ in r²SCAN, and in HSE06 the valleys at Γ and L are level to within 0.01 eV. A shallow donor's estimate takes the mass at Γ, which is much lighter, so it is too shallow.", "The search can still miss a lower structure. In 91 settled defects of a random sample, twelve further random starting structures at each charge that they held lowered the least energy at some Fermi level by over 0.1 eV in 11, in r²SCAN's first supercell. The median of those falls was 0.4 eV (17% of the gap), and the largest 1.9 eV. Counting unstable charges too, 27 of 424 states fell by over 0.1 eV. This record's values include no such further random structures.", "At a charge of +1, the stage with random starts replaced the search's earlier state, for a gain of under 0.5 eV. That earlier state didn't go on to any larger supercell or hybrid, where it could be the lower. ", "To scale any error here, 0.1 eV is 13% of this crystal's gap in HSE06. The tests and other runs of ours that the methods' notes cite mostly used earlier builds of the programs."], "on r²SCAN": ["Aligned by the mean electrostatic potential, HSE06's valence-band top lies 0.14 eV below r²SCAN's, and its conduction-band bottom 0.23 eV above r²SCAN's, whose gap is 0.39 eV with the supercell's settings. Unless it is said below, a deep level stays put while those edges move, so its depth changes by that edge's shift.", "With r²SCAN, VASP also relaxed the states that are stable or nearly so in a larger supercell, of 128 atoms whose images lie 16.1 Å apart, and corrected them likewise. That changed their energies by +0.07 eV at +2, +0.14 eV at +1, +0.09 eV at 0 and +0.14 eV at −1. In that cell they and the perfect crystal were last relaxed with four k-points in place of one, which by itself changed their energies by up to 0.13 eV. But at −1 the run with four can't be used, as it didn't finish, moved the far atoms too or brought one of the defect's levels into a band. So the energy there is less sure, and takes that change from the nearest charge that has its own. The results include those changes, while the structures are the first cell's. Any other charge takes the change of the nearest one that was repeated. Counting from the valence-band top, the first cell alone gave (+2/0) at 0.31 eV.", "The level (+2/0) takes more than one electron at once (negative U), and there the charge +1 lies 0.36 eV higher. No negative state was found to be stable in the gap (though the crossing (0/−1) lies only 0.33 eV inside the conduction band).", "At a charge of +2, it has 5 Ge at 2.40 to 2.57 Å, and one Ge atom has moved 2.5 Å away from it. At a charge of 0, it has 5 Ge at 2.36 to 2.87 Å, and one Ge atom has moved 2.8 Å away from it.", "At a charge of −2 it or the atoms near it can rearrange, but the best such structure that was found misses being stable by 0.74 eV where it comes nearest: it has 4 Ge at 2.28 to 2.65 Å, and one Ge atom has moved 1.3 Å away from it.", "The chemical potentials rest on energies at 0 K in r²SCAN, by our DFT code, of the elements, the host and any competing phases, each relaxed within its symmetry and searched for lower magnetic states in small cells. Those phases were picked from lists of known and predicted crystals by earlier calculations and learned potentials' estimates, so one may have been missed. Unmeasured cells that seem to be only the host with a little of the guest weren't counted."], "on HSE06": ["Our DFT code then relaxed the perfect cell and seven of the defect's structures in HSE06, on the same lattice. The perfect cell's atoms hardly moved. The valence-band top is the perfect cell's highest level, moved by HSE06's step from its k-point to the true top, and the gap of 0.8 eV is HSE06's by our DFT code.", "At each structure's end our DFT code searched for a lower electronic state, with the net spin free. The atoms were held in that search, so it can miss a state that is lower only once they have moved. For the states that count it found none more than 0.03 eV lower.", "Last, this hybrid relaxed the defect straight from each supplied structure. At +2 and 0 that gave the state that counts, whose gain on relaxing is from there.", "With r²SCAN, VASP also relaxed the states that are stable or nearly so in a larger supercell, of 128 atoms whose images lie 16.1 Å apart, and corrected them likewise. That changed their energies by +0.07 eV at +2, +0.14 eV at +1, +0.09 eV at 0 and +0.14 eV at −1. In that cell they and the perfect crystal were last relaxed with four k-points in place of one, which by itself changed their energies by up to 0.13 eV. But at −1 the run with four can't be used, as it didn't finish, moved the far atoms too or brought one of the defect's levels into a band. So the energy there is less sure, and takes that change from the nearest charge that has its own. HSE06 wasn't run in that cell, and its energies at those charges are given the same changes. Any other charge takes the change of the nearest one that was repeated.", "As the Fermi level rises through the gap, the defect's charge goes from +2 to 0. (+2/0) lies 0.34 eV above the valence-band top and 0.42 eV below the conduction-band bottom. It takes more than one electron at once (negative U), and there the charge +1 lies 0.40 eV higher. No negative state was found to be stable in the gap (though the crossing (0/−1) lies only 0.40 eV inside the conduction band).", "Counting from the valence-band top, the study from r²SCAN's energies, in the same gap, has (+2/0) at 0.32 eV.", "At a charge of +2, it has 5 Ge at 2.40 to 2.57 Å, and one Ge atom has moved 2.5 Å away from it. At a charge of 0, it has 5 Ge at 2.36 to 2.87 Å, and one Ge atom has moved 2.8 Å away from it.", "The defect's own relaxation in HSE06 gained 0.00 eV at +2, 0.01 eV at +1, 0.01 eV at 0, 0.01 eV at −1 and 0.01 eV at −2."], "on DD-RSH-CAM": ["Our DFT code then relaxed the perfect cell and seven of the defect's structures in DD-RSH-CAM, on the same lattice. The perfect cell's atoms hardly moved. The valence-band top is the perfect cell's highest level, moved by DD-RSH-CAM's step from its k-point to the true top, and the gap of 0.7 eV is DD-RSH-CAM's by our DFT code. DD-RSH-CAM's share of exact exchange falls from 100% at short range to 6% at long range, which is the inverse of the crystal's electronic permittivity, and is half way between at 0.4 Å.", "At each structure's end our DFT code searched for a lower electronic state, with the net spin free. The atoms were held in that search, so it can miss a state that is lower only once they have moved. For the states that count it found none more than 0.03 eV lower.", "Last, this hybrid relaxed the defect straight from each supplied structure. At +2 and 0 that gave the state that counts, whose gain on relaxing is from there.", "With r²SCAN, VASP also relaxed the states that are stable or nearly so in a larger supercell, of 128 atoms whose images lie 16.1 Å apart, and corrected them likewise. That changed their energies by +0.07 eV at +2, +0.14 eV at +1, +0.09 eV at 0 and +0.14 eV at −1. In that cell they and the perfect crystal were last relaxed with four k-points in place of one, which by itself changed their energies by up to 0.13 eV. But at −1 the run with four can't be used, as it didn't finish, moved the far atoms too or brought one of the defect's levels into a band. So the energy there is less sure, and takes that change from the nearest charge that has its own. DD-RSH-CAM wasn't run in that cell, and its energies at those charges are given the same changes. Any other charge takes the change of the nearest one that was repeated.", "As the Fermi level rises through the gap, the defect's charge goes from +2 to 0. (+2/0) lies 0.28 eV above the valence-band top and 0.44 eV below the conduction-band bottom. It takes more than one electron at once (negative U), and there the charge +1 lies 0.34 eV higher. No negative state was found to be stable in the gap (though the crossing (0/−1) lies only 0.33 eV inside the conduction band).", "Counting from the valence-band top, the study from r²SCAN's energies, in HSE06's gap of 0.8 eV, has (+2/0) at 0.32 eV. That puts (+2/0) 0.44 eV below HSE06's conduction-band bottom.", "At a charge of +2, it has 5 Ge at 2.40 to 2.58 Å, and one Ge atom has moved 2.5 Å away from it. At a charge of 0, it has 5 Ge at 2.36 to 2.86 Å, and one Ge atom has moved 2.8 Å away from it.", "At a charge of −2 it can rearrange, but the best such structure that was found misses being stable by 0.76 eV where it comes nearest: it has 4 Ge at 2.27 to 2.64 Å, and one Ge atom has moved 1.3 Å away from it.", "The defect's own relaxation in DD-RSH-CAM gained 0.01 eV at +2, 0.01 eV at +1, 0.02 eV at 0, 0.01 eV at −1 and 0.01 eV at −2.", "That near the valence-band top, and at so high a charge, (+2/0) may not lie in the gap at all, given the error of the correction for the cell's size."]}, "run_times": ["HSE06 single point, with a search for lower states, in our DFT code (54 atoms): 136 s on 8 vCPUs (AMD EPYC).", "HSE06 relaxation, with a search for lower states, in our DFT code (54 atoms): 59 s on 8 vCPUs (AMD EPYC).", "HSE06 band edges of the host in our DFT code (2 atoms): 6 s on 16 vCPUs (AMD EPYC).", "HSE06 relaxation, with a search for lower states, in our DFT code, 4 runs (55 atoms): 14 to 17 s each on one H200.", "HSE06 relaxation, with a search for lower states, in our DFT code, 3 runs (55 atoms): 11 to 16 s each on one H100.", "DD-RSH-CAM single point, with a search for lower states, in our DFT code (54 atoms): 165 s on 8 vCPUs (AMD EPYC).", "DD-RSH-CAM relaxation, with a search for lower states, in our DFT code (54 atoms): 87 s on 8 vCPUs (AMD EPYC).", "DD-RSH-CAM band edges of the host in our DFT code (2 atoms): 5 s on 16 vCPUs (AMD EPYC).", "DD-RSH-CAM relaxation, with a search for lower states, in our DFT code, 5 runs (55 atoms): 21 to 36 s each on one H200.", "DD-RSH-CAM relaxation, with a search for lower states, in our DFT code, 2 runs (55 atoms): 17 s each on one H100.", "HSE06 single point of a reference in our DFT code (2 atoms): 7 s on 8 vCPUs (AMD EPYC).", "r²SCAN single point, with a search for lower states, in our DFT code, 3 runs (54 to 55 atoms): 27 to 57 s each on 8 vCPUs (AMD EPYC, AMD EPYC 9755).", "r²SCAN single point of a reference in our DFT code (2 atoms): 2 s on 8 vCPUs (AMD EPYC)."]}